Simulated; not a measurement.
{"material": "amorphous Zn₅₅Sn₂₁Ga₁₃Al₁₁ oxide", "family": "amorphous oxide semiconductors", "design": {"base": "Zn", "second": "Ga", "second_percent": 13, "third": "Sn", "third_percent": 21, "fourth": "Al", "fourth_percent": 11}, "nominal_atomic_percent": {"Al": 4.72, "Ga": 5.58, "O": 57.08, "Sn": 9.01, "Zn": 23.61}, "method": "One cell of this glass, which learned potentials quenched from the melt and DFT then relaxed. One cell's values scatter about the glass's. Springs kept the hot anions from pairing. So fast a quench leaves more disorder than a real glass has, and the composition may really crystallise or unmix. VASP then calculated the cells in r²SCAN+rVV10 at one k-point, without spin. A cell counts as relaxed if no force is over 0.15 eV/Å. A learned potential proposes how the ions follow a strain or a field, and directions in which it slides are pinned. That can leave one cell's modulus a fifth too high. The moduli are Voigt's averages, an upper bound. Neighbours are counted within 1.32 times the cation's usual distance to its three nearest anions, and their means are over the cations. The mean bond length averages each kind of bond's median. The formation energy is from the elements' crystals and molecules, whose runs had their own cutoff and k-meshes, with no correction. The electrons' responses are plain r²SCAN's. The spectrum is of independent electrons on a finer mesh, with the empty bands raised by HSE06's shift. Tauc's line is fitted where α is 30,000 to 200,000 per cm, and no gap is given where it ends well below the cells' lowest transitions. The index is at 633 nm, from ε∞ in a finite field, with that spectrum's dispersion.", "check_against_measurements": {"summary": "Against measurements on dense films and bulk glasses of oxides and oxynitrides, this method's mean error, and its root-mean-square error in a change, were: density 1% low and 5% (45 cases); Young's modulus 18% low and 21% (29 cases); index 1% high and 3% (34 cases); dielectric constant κ 3% low and 37% (76 cases); Tauc gap 13% low and 23% (31 cases, and 1 with no value). Over amorphous materials of all sorts, they were 1% high and 2% for 50 bond lengths, and 1% high and 13% for 53 coordination numbers. No formation energy or thermal conductivity was compared.", "properties": {"density": {"bar": "met", "least_change_taken_as_resolved": "12%"}, "Young's modulus": {"bar": "missed, with an error in a change of 21% (23% among films), against a bar of 11% and 64% for predicting no change", "least_change_taken_as_resolved": "26%"}, "refractive index": {"bar": "missed, with an error in a change of 4.1% among films, against a bar of 3.5% and 19% for predicting no change", "least_change_taken_as_resolved": "7%"}, "dielectric constant κ": {"bar": "missed, with an error in a change of 37% (45% among films), against a bar of 15% and 90% for predicting no change", "least_change_taken_as_resolved": "57%"}, "mean bond length": {"bar": "missed, with an error in a change of 2.7% among films, against a bar of 2% and 22% for predicting no change", "least_change_taken_as_resolved": "4%"}, "mean coordination number": {"bar": "missed, with an error in a change of 13% (15% among films), against a bar of 10% and 69% for predicting no change", "least_change_taken_as_resolved": "17%"}}}, "atoms_in_the_cell": {"Al": 5, "Ga": 5, "O": 57, "Sn": 9, "Zn": 24}, "density_g_per_cm3": 5.583, "youngs_modulus_gpa": 100.993, "mean_coordination": 4.791, "mean_bond_length_angstrom": 1.988, "formation_energy_ev_per_atom": -1.857, "bulk_modulus_gpa": 79.469, "shear_modulus_gpa": 39.2, "failures": [], "structure_from_the_learned_potential": {"cubic_cell_side_angstrom": 10.66, "positions_angstrom": {"Al": [[2.91, 0.327, 7.745], [4.428, 8.654, 0.542], [3.877, 7.447, 3.017], [0.079, 3.164, 3.542], [5.088, 0.865, 6.133]], "Ga": [[10.627, 5.952, 5.129], [10.199, 6.519, 9.572], [7.458, 2.354, 6.05], [9.042, 6.326, 2.222], [7.986, 9.669, 5.869]], "O": [[6.94, 0.531, 6.316], [10.298, 6.046, 0.71], [2.468, 1.071, 9.244], [4.096, 8.078, 4.723], [4.406, 6.965, 1.189], [8.422, 6.68, 9.03], [3.532, 7.373, 7.47], [5.493, 4.966, 8.256], [7.129, 8.912, 4.373], [8.264, 3.02, 8.419], [3.268, 1.504, 6.481], [7.431, 5.365, 2.472], [0.898, 1.814, 4.558], [8.191, 7.771, 1.307], [9.649, 4.368, 2.659], [10.046, 0.621, 8.006], [5.413, 2.464, 9.543], [4.604, 10.427, 7.531], [7.113, 0.127, 1.948], [9.6, 1.89, 2.73], [2.008, 0.8, 1.976], [4.772, 0.488, 4.394], [1.154, 3.317, 2.055], [4.978, 10.278, 10.467], [9.314, 8.513, 6.608], [10.572, 9.51, 2.21], [6.534, 6.229, 6.057], [4.348, 1.369, 1.492], [3.484, 3.087, 4.01], [7.295, 0.259, 9.62], [2.223, 6.97, 2.617], [5.899, 3.252, 2.177], [9.116, 2.957, 5.83], [0.821, 4.359, 4.692], [7.261, 2.298, 4.081], [6.895, 8.693, 7.31], [0.256, 5.106, 8.672], [0.365, 8.188, 9.377], [5.62, 2.63, 6.237], [3.235, 4.414, 6.823], [9.301, 5.634, 6.351], [1.879, 9.6, 7.354], [3.612, 4.42, 1.243], [4.352, 9.137, 2.324], [7.836, 2.477, 0.504], [9.973, 6.933, 3.715], [1.264, 6.786, 6.148], [9.331, 0.044, 4.966], [6.28, 5.334, 0.007], [10.576, 2.56, 10.359], [9.814, 0.033, 0.102], [2.688, 9.011, 0.029], [4.979, 6.105, 3.52], [1.77, 9.402, 4.373], [5.548, 7.975, 9.817], [0.852, 2.876, 7.141], [2.685, 6.114, 9.703]], "Sn": [[8.96, 1.457, 9.524], [3.019, 2.727, 2.102], [8.05, 6.979, 7.09], [6.074, 1.339, 0.423], [7.941, 3.342, 2.419], [2.556, 8.271, 5.925], [2.213, 3.091, 5.635], [5.988, 9.656, 8.751], [5.453, 5.201, 1.819]], "Zn": [[9.737, 4.033, 7.418], [3.07, 0.351, 0.253], [3.177, 10.441, 3.37], [0.653, 9.252, 0.384], [1.113, 2.335, 8.899], [6.806, 3.908, 9.39], [4.63, 6.005, 9.609], [0.768, 8.04, 3.112], [10.252, 1.442, 6.211], [1.936, 5.551, 7.791], [0.009, 4.19, 0.727], [0.175, 1.252, 1.313], [8.246, 0.668, 3.51], [8.666, 9.607, 1.336], [4.638, 3.25, 7.884], [5.904, 9.929, 3.287], [6.154, 7.284, 4.543], [7.205, 7.042, 10.522], [0.329, 10.653, 3.892], [4.755, 5.941, 6.76], [10.508, 9.397, 7.866], [2.462, 6.039, 0.96], [2.406, 7.975, 9.025], [5.317, 2.464, 3.981]]}}, "structure_relaxed_by_dft": {"cubic_cell_side_angstrom": 10.625, "positions_angstrom": {"Al": [[2.886, 0.372, 7.737], [4.409, 8.626, 0.551], [3.85, 7.401, 3.01], [0.041, 3.155, 3.574], [5.089, 0.869, 6.129]], "Ga": [[10.603, 5.947, 5.144], [10.177, 6.462, 9.534], [7.49, 2.369, 6.15], [9.005, 6.314, 2.24], [7.967, 9.615, 5.855]], "O": [[6.936, 0.521, 6.325], [10.281, 6.046, 0.726], [2.444, 1.125, 9.236], [4.093, 8.008, 4.712], [4.385, 6.937, 1.194], [8.392, 6.6, 9.006], [3.579, 7.388, 7.454], [5.527, 4.978, 8.179], [7.121, 8.879, 4.331], [8.182, 2.932, 8.246], [3.277, 1.528, 6.468], [7.378, 5.353, 2.461], [0.917, 1.806, 4.533], [8.152, 7.759, 1.323], [9.599, 4.368, 2.674], [9.924, 0.554, 7.923], [5.374, 2.467, 9.5], [4.574, 10.403, 7.516], [7.085, 0.165, 1.945], [9.543, 1.887, 2.722], [1.97, 0.777, 1.99], [4.759, 0.494, 4.396], [1.12, 3.287, 2.067], [4.955, 10.241, 10.435], [9.281, 8.428, 6.571], [10.526, 9.47, 2.204], [6.539, 6.177, 5.959], [4.306, 1.352, 1.487], [3.484, 3.102, 4.001], [7.264, 0.255, 9.593], [2.193, 6.931, 2.615], [5.87, 3.21, 2.125], [9.154, 2.932, 5.721], [0.839, 4.361, 4.679], [7.239, 2.335, 4.093], [6.86, 8.632, 7.292], [0.287, 5.006, 8.688], [0.367, 8.136, 9.332], [5.624, 2.631, 6.234], [3.233, 4.428, 6.788], [9.289, 5.59, 6.371], [1.872, 9.592, 7.354], [3.569, 4.39, 1.22], [4.332, 9.097, 2.329], [7.804, 2.507, 0.44], [9.91, 6.929, 3.746], [1.277, 6.781, 6.176], [9.32, 0.013, 4.946], [6.264, 5.304, 10.61], [10.501, 2.573, 10.311], [9.791, 0.022, 0.087], [2.664, 8.98, 0.039], [4.94, 6.039, 3.503], [1.774, 9.377, 4.382], [5.526, 7.941, 9.794], [0.874, 2.828, 7.125], [2.688, 6.103, 9.65]], "Sn": [[8.933, 1.427, 9.461], [2.989, 2.715, 2.113], [7.999, 6.917, 7.071], [6.035, 1.356, 0.427], [7.9, 3.325, 2.408], [2.574, 8.268, 5.926], [2.215, 3.094, 5.613], [5.962, 9.621, 8.721], [5.414, 5.166, 1.781]], "Zn": [[9.751, 3.978, 7.36], [3.035, 0.355, 0.261], [3.167, 10.415, 3.365], [0.642, 9.208, 0.381], [1.182, 2.512, 8.933], [6.798, 3.886, 9.331], [4.637, 6.014, 9.523], [0.755, 8.018, 3.135], [10.25, 1.397, 6.182], [1.948, 5.554, 7.785], [10.61, 4.18, 0.759], [0.156, 1.269, 1.302], [8.194, 0.688, 3.555], [8.628, 9.599, 1.352], [4.613, 3.269, 7.848], [5.88, 9.913, 3.279], [6.181, 7.225, 4.435], [7.19, 7.016, 10.499], [0.337, 10.622, 3.847], [4.751, 5.928, 6.666], [10.463, 9.328, 7.825], [2.427, 6.022, 0.939], [2.41, 7.98, 8.98], [5.32, 2.519, 4.026]]}}, "run_times": ["melt and quench on the learned potential PET-MAD-S 1.6 (with VASP's single points, to correct its pressure), 6 runs (98 to 100 atoms): 2,677 to 8,031 s each on 16 vCPUs (AMD EPYC, Intel Xeon).", "r²SCAN+rVV10 relaxation in VASP, 6 runs (98 to 100 atoms): 796 to 3,103 s each on 16 vCPUs (AMD EPYC, Intel Xeon).", "r²SCAN response to a field in VASP, 4 runs (98 to 100 atoms): 2,500 to 2,998 s each on 16 vCPUs (AMD EPYC).", "r²SCAN+rVV10 force constants in VASP, 4 runs (98 to 100 atoms): 1,495 to 2,408 s each on 16 vCPUs (AMD EPYC, Intel Xeon).", "r²SCAN+rVV10 elastic constants in VASP, 6 runs (98 to 100 atoms): 2,847 to 4,053 s each on 16 vCPUs (AMD EPYC, Intel Xeon).", "HSE06 levels in VASP, 4 runs (98 to 100 atoms): 179 to 353 s each on 16 vCPUs (AMD EPYC, Intel Xeon).", "r²SCAN optical spectrum in VASP, 4 runs (98 to 100 atoms): 1,991 to 2,829 s each on 16 vCPUs (AMD EPYC, Intel Xeon)."]}